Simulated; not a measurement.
{"formula": "HfPtSb", "space_group": "Pnma", "property": "band gap", "method": {"name": "HSE06, without phonons or spin–orbit coupling, but for the values that name the coupling", "program": "dft", "known_error": "In our tests HSE06 closed several narrow gaps, of up to 0.3 eV, and an optical one of 0.75 eV. A zero can also be false where the real crystal has a lower symmetry."}, "caution": "The crystal's structure or ground state is in some doubt; see the notes after the results.", "values": {"band_gap_eV": 0.0, "band_gap_with_spin_orbit_eV": 0.0}, "structure": {"cell": {"a": 6.742, "b": 3.923, "c": 9.256}, "sites": [["Hf", "4c", -0.0166, 0.25, 0.1582], ["Pt", "4c", 0.2452, 0.25, 0.6004], ["Sb", "4c", 0.3406, 0.25, 0.8894]], "relaxed_in": "r²SCAN", "starting_structure": "a guess, made by putting other elements into a known structure and scaling its cell"}, "ground_state": {"method": "r²SCAN", "program": "dft", "energy_above_hull_meV_per_atom": 251, "band_gap_eV": 0.0, "band_gap_with_spin_orbit_eV": 0.0, "magnetic_order": "none"}, "notes_on_the_results": {"notes": ["When HSE06 is made self-consistent with spin–orbit coupling, there is still no gap.", "The remaining notes are on the crystal's structure and ground state.", "The crystal's relaxation moved far from the starting structure."]}, "run_times": {"this_property": ["HSE06 single point with band energies (12 atoms, 72 k-points, bands at 7 k-points): 51 s on 16 vCPUs (Intel Xeon).", "r²SCAN+SOC single point with band energies (12 atoms, 120 k-points, with a search for the band edges over many further k-points): 2.6 min on 16 vCPUs (Intel Xeon).", "HSE06+SOC single point with band energies (12 atoms, 72 k-points, bands at 2 k-points): 7.6 min on 16 vCPUs (Intel Xeon).", "Together these used 2.9 vCPU-hours."]}}